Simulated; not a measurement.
{"formula": "SrCu4Sn", "space_group": "F-43m", "property": "band gap", "method": {"name": "HSE06, without phonons or spin–orbit coupling, but for the values that name the coupling", "program": "dft", "known_error": "In our tests on 80 compounds of Cu or Ag, HSE06 missed the measured gap by 0.35 eV on average, and was usually too narrow."}, "notes": ["HSE06's band edges were sought on its k-mesh, at points where the ground state's bands lie at or near their edges, and where its own levels pointed to a narrower gap. So a place that symmetry doesn't fix is usually taken from those bands, and is only rough.", "The change that spin–orbit coupling makes to the gap is from HSE06 made self-consistent with it.", "Coordinates of k are in the reciprocal axes of the conventional cell."], "structure": {"cell": {"a": 7.355}, "sites": [["Sr", "4a", 0, 0, 0], ["Cu", "16e", 0.6244, 0.6244, 0.6244], ["Sn", "4c", 0.25, 0.25, 0.25]], "relaxed_in": "r²SCAN", "starting_structure": "a calculated one from the Alexandria database"}, "values": {"band_gap_eV": 0.38, "gap_type": "indirect", "valence_top_at": "W", "conduction_bottom_at": "X", "least_direct_gap_eV": 1.09, "least_direct_gap_at": "near k = (0.18, 0.18, 0)", "band_gap_with_spin_orbit_eV": 0.38, "least_direct_gap_with_spin_orbit_eV": 1.05}, "ground_state": {"method": "r²SCAN", "program": "dft", "energy_above_hull_meV_per_atom": 172, "band_gap_eV": 0.17, "band_gap_with_spin_orbit_eV": 0.18, "magnetic_order": "none"}, "run_times": {"this_property": ["HSE06 single point with band energies, 2 runs (6 atoms): 10 s (4×4×4 k-mesh, bands at 1 k-point) and 15 s (5×5×5 k-mesh, bands at 8 k-points) on 16 vCPUs (AMD EPYC).", "HSE06+SOC single point with band energies (6 atoms, 4×4×4 k-mesh, bands at 1 k-point): 45 s on 16 vCPUs (AMD EPYC).", "Together these used 19 vCPU-minutes."]}}